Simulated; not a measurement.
{"title": "SiH₃Cl(g) → SiH₃* + Cl*, at an adatom and the nearest rest atom (bare Ge and bare Ge) on Ge(111)-2×2 with adatoms", "sort": "dissociative adsorption", "process": "epitaxy on Ge from the vapour, or its doping, pretreatment or contamination", "equation": "SiH₃Cl(g) → SiH₃* + Cl*", "surface": "Ge(111)-2×2 with adatoms: one adatom over a second-layer atom (the T4 site) and one rest atom in each 2×2 unit, as a model of the clean face's larger reconstruction. It is clean. The site is an adatom and the nearest rest atom (Ge and Ge), which are bare. In the equation, * marks a group on the surface.", "molecules": ["chlorosilane"], "series": [{"series": "dissociative adsorption, as the reaction changes (crystal: Ge; face: (111)-2×2 with adatoms; cover of the other sites: none; at an adatom and the nearest rest atom (bare Ge and bare Ge))", "what_changes": "the reaction", "here": "SiH₃Cl(g) → SiH₃* + Cl*"}, {"series": "dissociative adsorption, as the crystal changes (reaction: SiH₃Cl(g) → SiH₃* + Cl*; face: (111)-2×2 with adatoms; cover of the other sites: none; site: an adatom and the nearest rest atom)", "what_changes": "the crystal", "here": "Ge, at an adatom and the nearest rest atom (bare Ge and bare Ge)"}], "method": {"slab": "The slab has 8 atomic layers, and was built at the bulk's r²SCAN+rVV10 lattice constants. Its lowest two layers are held, as is the underside's ending of H. The top's reconstruction and cover were chosen, and weren't tested against others. For this record DFT relaxed all but the 36 held atoms of the slab's 111 (Ge₉₉H₁₂), in a periodic cell of 13.86 by 13.86 Å at 60° (1.66 nm²) that is 30 Å high.", "dft": "Plane-wave PAW DFT in our DFT code, with a cutoff of 510 eV (around which the plane waves fade out), a 2×2 mesh of k-points shifted from Γ by 0.5 and 0.5 of a step, Gaussian smearing of 0.02 eV and a dipole correction. Each gas is one molecule in a box, at the same cutoff. Structures were converged on r²SCAN+rVV10's own forces, to 0.03 eV/Å unless a doubt says otherwise, by our optimiser, in which a learned potential only chooses the next point. Each energy is then a single point with a search for lower electronic states, magnetic ones included. The values in HSE06-D3(BJ), rev-vdW-DF2 and RPBE are such single points on r²SCAN+rVV10's structures, and not those methods' own minima or saddles. RPBE has no dispersion term, so can put a state that dispersion binds, as it does a large adsorbed molecule, far too high.", "search": "Paths were searched with the potential PET-MAD (PET-MAD-S 1.6, learned from r²SCAN without spin), with D3(BJ) added. From 4 choices of reacting atoms it relaxed 102 poses with the bonds half made, tried to climb from 16 of them to saddles, and drove the bonds from 10 other starts, and found 12 paths, repeats included. The choices were of these sorts: SiH₃ goes to the Ge adatom and Cl to the Ge rest atom; SiH₃ goes to the Ge rest atom and Cl to the Ge adatom. 4 of the lowest paths were then tried in DFT. The record gives one that runs downhill from the gas if there is one, and otherwise the lowest, preferring those without side reactions. Each saddle has a negative curvature in DFT, and was followed down on both sides. A lower path, or another reaction altogether, may exist. Any barrier between the gas and the path's start wasn't searched for in DFT.", "zero_point_terms": "They are harmonic, from the vibrations of 16 atoms at and around the reacting bonds, with all the others held. Each is for r²SCAN+rVV10's own states, and needn't suit a method whose value is between others.", "warnings": "The optimiser's points go through the program's interface for dynamics, which can warn of a trajectory's energy whenever the search jumps to an unrelated structure. A real change of electronic state at a given structure shows against its single point, and is then listed as a doubt."}, "known_errors": ["This sort of step missed our check against measurements. Against 3 measured activation energies of hydrides' and HCl's sticking on Si(001) and Ge(001), with zero-point terms added and the lowest of our mechanisms for each, r²SCAN+rVV10 was off by 0.33 eV on average (98% of their mean size), and too low in each. On the same structures the error was 0.26 eV (77%) in HSE06-D3(BJ), 0.21 eV (62%) in rev-vdW-DF2, 0.19 eV (57%) in RPBE. An apparent activation energy of sticking is only a rough measure of the saddle's energy from the gas.", "In 94 random steps of this kind, a second search with two to four times the tries found a path more than 0.1 eV lower, or one with no barrier, in 6, where barriers averaged 1.0 eV. Six slower ones hadn't ended, and neither search can find a mechanism that wasn't among its routes.", "On our structures, mostly of non-metals, VASP's single points repeated 133 of r²SCAN+rVV10's barriers to 0.008 eV on average (1% of their mean size), and 159 reaction energies to 0.012 eV (1%). A finer k-mesh moved such values by under 0.01 eV on average (under 1%), and by 0.17 eV at most.", "Energies are electronic ones, extrapolated to no smearing, with no zero-point, thermal or entropy terms and no spin–orbit coupling. They hold for this slab and coverage, and the slab's size wasn't varied for this case."], "reacting_bonds": {"site_and_mechanism": "SiH₃ goes to the Ge rest atom and Cl to the Ge adatom", "bonds_to_form": ["Si112–Ge3", "Cl113–Ge110"], "bonds_to_break": ["Si112–Cl113"], "bonds_free_to_break_or_stay": ["Ge110–Ge4"]}, "outcome": "One saddle was found on the path.", "values": [{"quantity": "barrier", "definition": "The energy of the saddle less that of the adsorbed complex. The path itself starts 0.08 eV above the latter, and no barrier between those two was calculated.", "eV": {"r²SCAN+rVV10": 0.34, "HSE06-D3(BJ)": 0.33, "rev-vdW-DF2": 0.4, "RPBE": 0.44}, "agreement": "The slab's 3 methods with dispersion span 0.07 eV, or 21% of r²SCAN+rVV10's value.", "zero_point_term_to_add_eV": {"r²SCAN+rVV10": 0.0}}, {"quantity": "saddle's energy from the gas", "definition": "The energy of the saddle less that of the reactants apart. It's negative where the saddle lies below the gas's level.", "eV": {"r²SCAN+rVV10": 0.0, "HSE06-D3(BJ)": -0.15, "rev-vdW-DF2": 0.08, "RPBE": 0.63}, "agreement": "The slab's 3 methods with dispersion disagree on the sign, and span 0.23 eV.", "zero_point_term_to_add_eV": {"r²SCAN+rVV10": 0.02}}, {"quantity": "reverse barrier", "definition": "The energy of the saddle less that of the path's end.", "eV": {"r²SCAN+rVV10": 1.02, "HSE06-D3(BJ)": 1.08, "rev-vdW-DF2": 0.84, "RPBE": 1.01}, "agreement": "The slab's 3 methods with dispersion span 0.24 eV, or 24% of r²SCAN+rVV10's value.", "zero_point_term_to_add_eV": {"r²SCAN+rVV10": 0.01}}, {"quantity": "largest rise", "definition": "Each method's own largest rise from one state to a later one, between the reactants and the products, among the states that it calculated. In r²SCAN+rVV10 it's from the adsorbed complex to the saddle.", "eV": {"r²SCAN+rVV10": 0.34, "HSE06-D3(BJ)": 0.33, "rev-vdW-DF2": 0.4, "RPBE": 0.63}, "agreement": "The slab's 3 methods with dispersion span 0.07 eV, or 21% of r²SCAN+rVV10's value.", "zero_point_term_to_add_eV": {"r²SCAN+rVV10": 0.0}}, {"quantity": "adsorption energy", "definition": "The energy of the adsorbed complex less that of the reactants apart. It's negative where the gas binds, before it reacts. Only places near the reacting sites were searched.", "eV": {"r²SCAN+rVV10": -0.34, "HSE06-D3(BJ)": -0.47, "rev-vdW-DF2": -0.32, "RPBE": 0.19}, "agreement": "The slab's 3 methods with dispersion agree on the sign, and span 0.15 eV, or 44% of r²SCAN+rVV10's value. RPBE, without dispersion, has the opposite sign to r²SCAN+rVV10.", "zero_point_term_to_add_eV": {"r²SCAN+rVV10": 0.02}}, {"quantity": "reaction energy", "definition": "The energy of the path's end less that of the reactants apart. It's negative where the step releases energy. The product is the minimum in which this path ends, and may not be the lowest.", "eV": {"r²SCAN+rVV10": -1.02, "HSE06-D3(BJ)": -1.23, "rev-vdW-DF2": -0.76, "RPBE": -0.39}, "agreement": "The slab's 3 methods with dispersion agree on the sign, and span 0.47 eV, or 46% of r²SCAN+rVV10's value. RPBE, without dispersion, has the same sign as r²SCAN+rVV10.", "zero_point_term_to_add_eV": {"r²SCAN+rVV10": 0.0}}], "rate_constants": {"about": "log₁₀ of rates in s⁻¹ over one saddle at one site, by harmonic transition-state theory. Each takes its method's energies, and r²SCAN+rVV10's quantum vibrations of the atoms that the zero-point terms cover, with those under 50 cm⁻¹ raised to that. The spread is that of the methods with dispersion. It isn't the whole error, since tunnelling, other paths, anharmonic motion and the other atoms' entropy are left out. None is given where a barrier is too low for the theory, or from a molecule that the method binds by under 3kT. They haven't been checked against measurements, and aren't rates of growth or etching.", "tables": [{"of": "From the gas over the saddle. It's for a free site and an ideal gas at 1 Torr, and holds while adsorbed molecules mostly desorb again. None is given where they would mostly fill the site.", "rates": [{"celsius": 300, "log10_per_second": {"r²SCAN+rVV10": 0.8, "HSE06-D3(BJ)": 2.1, "rev-vdW-DF2": 0.1, "RPBE": -4.7}, "spread_in_decades": 2.0}, {"celsius": 400, "log10_per_second": {"r²SCAN+rVV10": 0.9, "HSE06-D3(BJ)": 2.0, "rev-vdW-DF2": 0.3, "RPBE": -3.8}, "spread_in_decades": 1.7}, {"celsius": 500, "log10_per_second": {"r²SCAN+rVV10": 1.0, "HSE06-D3(BJ)": 2.0, "rev-vdW-DF2": 0.5, "RPBE": -3.0}, "spread_in_decades": 1.5}]}, {"of": "From the adsorbed complex over the saddle. The molecule can desorb instead, so this doesn't rank gases by how readily they react.", "rates": [{"celsius": 300, "log10_per_second": {"r²SCAN+rVV10": 8.0, "HSE06-D3(BJ)": 8.0, "rev-vdW-DF2": 7.4, "RPBE": null}, "spread_in_decades": 0.6}, {"celsius": 400, "log10_per_second": {"r²SCAN+rVV10": 8.4, "HSE06-D3(BJ)": 8.5, "rev-vdW-DF2": 7.9, "RPBE": null}, "spread_in_decades": 0.6}, {"celsius": 500, "log10_per_second": {"r²SCAN+rVV10": 8.7, "HSE06-D3(BJ)": 8.8, "rev-vdW-DF2": 8.3, "RPBE": null}, "spread_in_decades": 0.5}]}, {"of": "Backwards from the path's end over the saddle.", "rates": [{"celsius": 300, "log10_per_second": {"r²SCAN+rVV10": 2.5, "HSE06-D3(BJ)": 2.0, "rev-vdW-DF2": 4.1, "RPBE": 2.5}, "spread_in_decades": 2.1}, {"celsius": 400, "log10_per_second": {"r²SCAN+rVV10": 3.8, "HSE06-D3(BJ)": 3.4, "rev-vdW-DF2": 5.2, "RPBE": 3.9}, "spread_in_decades": 1.8}, {"celsius": 500, "log10_per_second": {"r²SCAN+rVV10": 4.8, "HSE06-D3(BJ)": 4.4, "rev-vdW-DF2": 6.0, "RPBE": 4.9}, "spread_in_decades": 1.6}]}]}, "states": {"about": "All of these are r²SCAN+rVV10's, unless a key names another method. An atom's number is its place in the cell, and a bonded neighbour is any atom within about 1.3 times the sum of the covalent radii, which at a saddle can be a mere contact. Energies count from the surface before the step, with any arriving gas far away. An imaginary wavenumber is from DFT's curvature along a direction that the optimiser's model gave, so its size is a lower limit. Stiff vibrations are the harmonic ones above 1300 cm⁻¹, of the atoms around the reacting bonds alone. Bader's charges are left out where their basins were doubtful, and on a slab with covalent bonds between like atoms, where their signs can mislead. Löwdin's are on another scale, and are too positive by the electrons that their orbitals miss, as their mean shows. A slab's gap and edges are those of the whole thin slab at its k-points, surface states and underside included, so they aren't the material's own. Those points omit Γ, so they can overstate even the slab's gap, and serve only to compare states. Where a molecule has no bound empty level, its LUMO is a state of its box. The dipole is the whole cell's, and is positive where its positive end is on top.", "in_order": [{"state": "the surface before the step", "is": "a minimum", "lengths_Å": {"Ge110–Ge4": 2.63}, "bonded_neighbours_Å": {"Ge3": "Ge14 2.48, Ge17 2.48, Ge15 2.48", "Ge4": "Ge16 2.49, Ge13 2.50, Ge18 2.50, Ge110 2.63", "Ge110": "Ge16 2.59, Ge2 2.62, Ge4 2.63, Ge6 2.63"}, "loewdin_charges_e": {"Ge3": -0.09, "Ge4": 0.03, "Ge110": 0.11, "mean of all atoms": 0.03}, "gap_eV": {"r²SCAN+rVV10": 0.6, "HSE06-D3(BJ)": 0.87}, "band_edges_from_the_vacuum_eV": {"r²SCAN+rVV10": {"highest_filled": -4.81, "lowest_empty": -4.21}, "HSE06-D3(BJ)": {"highest_filled": -4.88, "lowest_empty": -4.01}}, "dipole_e_Å": -0.26}, {"state": "the arriving gas", "is": "a molecule of SiH₃Cl", "lengths_Å": {"Si112–Cl113": 2.05}, "stiff_vibrations_per_cm": [2246, 2255, 2256], "bonded_neighbours_Å": {"Si112": "H115 1.48, H114 1.48, H116 1.48, Cl113 2.05", "Cl113": "Si112 2.05"}, "loewdin_charges_e": {"Si112": 0.8, "Cl113": -0.26, "mean of all atoms": 0.06}, "homo_lumo_gap_eV": {"r²SCAN+rVV10": 7.31, "HSE06-D3(BJ)": 7.88}}, {"state": "the adsorbed complex", "is": "a minimum off the path, the lowest that was found with the gas whole, which may lie at another site", "energy_eV": -0.34, "lengths_Å": {"Si112–Cl113": 2.06, "Cl113–Ge12": 3.66, "Cl113–Ge10": 3.82}, "stiff_vibrations_per_cm": [2234, 2248, 2251], "bonded_neighbours_Å": {"Ge10": "Ge19 2.49, Ge22 2.50, Ge24 2.51, Ge111 2.63", "Ge12": "Ge23 2.49, Ge22 2.50, Ge14 2.50, Ge109 2.63", "Si112": "H116 1.48, H115 1.48, H114 1.48, Cl113 2.06", "Cl113": "Si112 2.06"}, "loewdin_charges_e": {"Ge10": 0.03, "Ge12": 0.03, "Si112": 0.78, "Cl113": -0.25, "mean of all atoms": 0.03}, "gap_eV": {"r²SCAN+rVV10": 0.59, "HSE06-D3(BJ)": 0.87}, "dipole_e_Å": -0.15}, {"state": "the path's start", "is": "a minimum", "energy_eV": -0.26, "lengths_Å": {"Si112–Ge3": 3.41, "Cl113–Ge110": 3.87, "Si112–Cl113": 2.07, "Ge110–Ge4": 2.62}}, {"state": "the saddle", "is": "a saddle", "energy_eV": 0.0, "lengths_Å": {"Si112–Ge3": 2.65, "Cl113–Ge110": 2.63, "Si112–Cl113": 2.37, "Ge110–Ge4": 2.71}, "angles_deg": {"Cl113–Si112–Ge3": 151, "Si112–Cl113–Ge110": 86, "Ge4–Ge110–Cl113": 149}, "imaginary_wavenumber_per_cm": 133, "stiff_vibrations_per_cm": [2173, 2233, 2261], "bonded_neighbours_Å": {"Ge3": "Ge15 2.45, Ge14 2.46, Ge17 2.46, Si112 2.65", "Ge4": "Ge16 2.48, Ge13 2.50, Ge18 2.51, Ge110 2.71", "Ge110": "Ge2 2.62, Ge6 2.62, Ge4 2.71, Ge16 2.73, Cl113 2.63", "Si112": "H116 1.48, H115 1.48, H114 1.48, Cl113 2.37, Ge3 2.65", "Cl113": "Si112 2.37, Ge110 2.63"}, "loewdin_charges_e": {"Ge3": -0.1, "Ge4": 0.03, "Ge110": 0.18, "Si112": 0.6, "Cl113": -0.28, "mean of all atoms": 0.03}, "gap_eV": {"r²SCAN+rVV10": 0.57, "HSE06-D3(BJ)": 0.84}, "dipole_e_Å": -0.46}, {"state": "the path's end", "is": "a minimum", "energy_eV": -1.02, "lengths_Å": {"Si112–Ge3": 2.38, "Cl113–Ge110": 2.2, "Si112–Cl113": 4.61, "Ge110–Ge4": 2.64}, "stiff_vibrations_per_cm": [2200, 2214, 2216], "bonded_neighbours_Å": {"Ge3": "Si112 2.38, Ge14 2.43, Ge15 2.43, Ge17 2.43", "Ge4": "Ge16 2.47, Ge13 2.51, Ge18 2.52, Ge110 2.64", "Ge110": "Cl113 2.20, Ge2 2.62, Ge6 2.62, Ge4 2.64, Ge16 2.85", "Si112": "H114 1.49, H115 1.49, H116 1.49, Ge3 2.38", "Cl113": "Ge110 2.20"}, "loewdin_charges_e": {"Ge3": -0.03, "Ge4": 0.0, "Ge110": 0.31, "Si112": 0.43, "Cl113": -0.25, "mean of all atoms": 0.03}, "gap_eV": {"r²SCAN+rVV10": 0.54, "HSE06-D3(BJ)": 0.81}, "dipole_e_Å": -0.5}]}, "structures": {"about": "Positions in Å of the reacting groups and the atoms that hold them, with the vacuum along +z. The slab is periodic in its plane, so two bonded atoms may be printed a cell apart. The minima and saddles are r²SCAN+rVV10's.", "the path's start": "Ge2 9.30 0.11 18.03; Ge3 5.73 2.00 18.72; Ge4 12.60 2.01 18.02; Ge6 9.29 3.91 18.04; Ge13 13.77 -0.14 17.50; Ge14 6.85 0.15 17.51; Ge15 3.60 2.01 17.48; Ge16 10.39 2.02 16.87; Ge17 6.84 3.86 17.51; Ge18 13.77 4.15 17.50; Ge110 10.43 2.01 19.47; Si112 7.41 1.91 21.68; Cl113 8.97 1.87 23.05; H114 7.60 3.13 20.88; H115 7.52 0.68 20.88; H116 6.13 1.95 22.43", "the saddle": "Ge2 9.31 0.14 18.05; Ge3 5.75 2.00 18.53; Ge4 12.56 2.00 18.06; Ge6 9.30 3.88 18.04; Ge13 13.75 -0.14 17.52; Ge14 6.88 0.10 17.44; Ge15 3.53 2.01 17.50; Ge16 10.40 2.00 16.85; Ge17 6.87 3.91 17.44; Ge18 13.75 4.14 17.52; Ge110 10.32 2.01 19.58; Si112 7.12 1.99 20.80; Cl113 9.19 1.99 21.96; H114 7.55 3.31 20.27; H115 7.49 0.64 20.33; H116 6.17 2.04 21.92", "the path's end": "Ge2 9.36 0.17 18.11; Ge3 5.77 2.00 18.24; Ge4 12.50 2.00 18.11; Ge6 9.36 3.84 18.11; Ge13 13.73 -0.11 17.54; Ge14 6.95 0.02 17.46; Ge15 3.48 2.01 17.45; Ge16 10.39 2.01 16.82; Ge17 6.94 3.98 17.46; Ge18 13.73 4.12 17.53; Ge110 10.38 2.01 19.67; Si112 5.84 2.00 20.63; Cl113 10.28 2.01 21.87; H114 6.59 3.19 21.09; H115 6.51 0.76 21.09; H116 4.45 2.04 21.17"}, "run_times": ["relaxations with the learned potential PET-MAD and D3(BJ) (111 atoms): 57 s on 8 vCPUs (AMD EPYC).", "search for the step's paths with the learned potential PET-MAD and D3(BJ) (116 atoms): 1,311 s on 16 vCPUs (AMD EPYC).", "r²SCAN+rVV10 relaxation in our DFT code, with the learned potential PET-MAD choosing the steps, 4 runs (111 to 116 atoms): 97 to 461 s each on 16 vCPUs (AMD EPYC, Intel Xeon).", "r²SCAN+rVV10 single point in our DFT code, with a search for lower electronic states, 7 runs (111 to 116 atoms): 331 to 2,648 s each on 16 vCPUs (AMD EPYC, AMD EPYC 9755, Intel Xeon, Intel Xeon 6975P-C).", "r²SCAN+rVV10 relaxation of a molecule in our DFT code, with the learned potential PET-MAD choosing the steps (5 atoms): 15 s on 8 vCPUs (AMD EPYC).", "r²SCAN+rVV10 single point of a molecule in our DFT code, with a search for lower electronic states (5 atoms): 17 s on 8 vCPUs (AMD EPYC).", "r²SCAN+rVV10 search for saddles and their ends in our DFT code, with the learned potential PET-MAD choosing the steps (116 atoms): 2,258 s on 16 vCPUs (AMD EPYC).", "rev-vdW-DF2 single point of a molecule in our DFT code, with a search for lower electronic states (5 atoms): 19 s on 8 vCPUs (AMD EPYC).", "RPBE single point of a molecule in our DFT code, with a search for lower electronic states (5 atoms): 10 s on 8 vCPUs (AMD EPYC).", "HSE06-D3(BJ) single point of a molecule in our DFT code, with a search for lower electronic states (5 atoms): 18 s on 8 vCPUs (AMD EPYC).", "rev-vdW-DF2 single point in our DFT code, with a search for lower electronic states (111 atoms): 1,041 s on 16 vCPUs (Intel Xeon).", "RPBE single point in our DFT code, with a search for lower electronic states (111 atoms): 260 s on 16 vCPUs (AMD EPYC).", "HSE06-D3(BJ) single point in our DFT code, with a search for lower electronic states (111 atoms): 1,882 s on 32 vCPUs (Intel Xeon).", "rev-vdW-DF2 single points on 3 structures in our DFT code, with a search for lower electronic states (116 atoms): 1,702 s on 16 vCPUs (Intel Xeon).", "RPBE single points on 3 structures in our DFT code, with a search for lower electronic states (116 atoms): 3,093 s on 16 vCPUs (Intel Xeon).", "HSE06-D3(BJ) single points on 3 structures in our DFT code, with a search for lower electronic states (116 atoms): 120 s on one H100.", "r²SCAN+rVV10 force constants by finite differences in our DFT code, 4 runs (111 to 116 atoms): 2,016 to 8,100 s each on 16 vCPUs (AMD EPYC, Intel Xeon, Intel Xeon 6975P-C).", "r²SCAN+rVV10 force constants by finite differences in our DFT code (5 atoms): 81 s on 8 vCPUs (AMD EPYC)."]}